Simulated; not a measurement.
{"formula": "Hf3N4", "space_group": "C2/m", "property": "point defect", "of": {"defect": "interstitial H"}, "method": {"name": "HSE06 supercell at one k-point, with the atoms held where r²SCAN left them after a search in PBEsol, and corrected for its size", "program": "VASP 6.6.1, with our DFT code for the band gap and the permittivities, and pydefect 0.10.1 for the correction", "known_error": "Hydrogen's levels were 0.09 eV from measured ones on average in eight semiconductors."}, "notes": ["Charges from +1 to −1 were calculated, in a supercell of 63 atoms whose images lie 9.6 Å apart. There, at one mean-value k-point, away from Γ, VASP relaxed twelve defect structures with PBEsol, and then, with r²SCAN, the best at each charge that the defect held. A relaxation stops, often at its first step in the second functional, once it is predicted to gain under 4 meV more in the first or 8 meV in the second, and that gain is counted. One that runs out of steps may have up to 50 meV left. The size correction (after Kumagai and Oba) uses a static permittivity of 31 to 64 by axis.", "Only its likeliest places were calculated, so a lower one may have been missed. Only the nearest neighbours are listed, so longer bonds may be left out.", "A shallow level's depth isn't the hybrid's own, since the model takes its mass and permittivity from the study in r²SCAN.", "The remaining notes are on the crystal's structure and ground state.", "The gap in r²SCAN is typically 20 to 30% too narrow, by our tests."], "caution": "Some of these results are doubtful; see the notes after them.", "structure": {"cell": {"a": 10.579, "b": 3.201, "c": 5.631, "beta": 105.48}, "sites": [["Hf", "2a", 0, 0, 0], ["Hf", "4i", 0.2272, 0, 0.7262], ["N", "4i", 0.1547, 0, 0.3401], ["N", "4i", 0.3799, 0, 0.1098]], "relaxed_in": "r²SCAN", "starting_structure": "a calculated one from the Open Quantum Materials Database"}, "values": {"host_band_gap_eV": 1.89, "stable_charges": [1, 0], "transition_levels": [{"charges": "+1/0", "above_valence_band_eV": 1.89, "below_conduction_band_eV": 0.0, "kind": "shallow donor"}]}, "ground_state": {"method": "r²SCAN", "program": "our DFT code", "energy_above_hull_meV_per_atom": 0, "magnetic_order": "none"}, "notes_on_the_results": {"notes": ["VASP then ran HSE06 on two of the defect's structures and on the perfect cell, with the atoms held. Those are the states that were stable in r²SCAN or might become so, and the hybrid hasn't tested any other charge. The valence-band top is the perfect cell's highest level, moved by r²SCAN's step from its k-point to the true top, and the gap of 1.9 eV is HSE06's by our DFT code. These values leave out spin–orbit coupling, which hardly changes the ground state's gap.", "As the Fermi level rises through the gap, the defect's charge goes from +1 to 0. (+1/0) is shallow: no deeper state of its electron was found, and a hydrogen-like model with a calculated band mass of 0.55 free-electron masses binds it by under 0.01 eV. No negative state was found to be stable in the gap.", "Counting from the valence-band top, the study from r²SCAN's energies, in the same gap, has (+1/0) shallow, under 0.01 eV from the conduction-band bottom by a hydrogen-like model.", "At a charge of +1, it has 1 N at 1.04 Å.", "In HSE06 some of the charge is in a band at a charge of 0, so that state is left out.", "These further numbers aren't settled. A state at a charge of 0 isn't counted, since some of the charge is in a band. If it is counted, then by HSE06's own states, at +1 and 0, (+1/0) lies 0.11 eV inside the conduction band. The energy of so spread an electron depends on the cell. At its one k-point, the perfect crystal's lowest empty level lies 0.43 eV above the conduction-band bottom, and the electron gains up to 0.16 eV by exchange with itself."]}, "run_times": {"this_property": ["Our DFT code, r²SCAN single point (7 atoms, 108 k-points): 7 s on 4 vCPUs (Intel Xeon).", "Our DFT code, HSE06 single point with band energies (7 atoms, 196 k-points, bands at 4 k-points): 2.3 min on 16 vCPUs (Intel Xeon).", "Our DFT code, r²SCAN single point with band energies (7 atoms, 225 k-points, bands at 4 k-points): 10 s on 4 vCPUs (Intel Xeon).", "Our DFT code, r²SCAN DFPT Γ-point phonons, permittivity and Born charges with their ground state (7 atoms, 240 k-points, further k-points of its own for the field's response): 59 s on 16 vCPUs (AMD EPYC).", "pydefect, finite-size charge corrections, 13 runs: 2 to 4 s each on 4 vCPUs, summing to 39 s.", "Its runs, timed or not, include those on the perfect crystal, and the semilocal search for the defect's structures."]}}